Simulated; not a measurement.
{"formula": "ScIr4Ge2", "space_group": "P4_2/mnm", "property": "optical response and colour of a metal", "method": {"name": "r²SCAN", "program": "dft", "known_error": "In our tests on 21 metals, its reflectance near 633 nm missed the measured one by 4 percentage points in the median, but by 19 to 28 in copper, TiN and AuAl₂, and in an earlier test by 38 in VN."}, "notes": ["The spectrum is that of independent particles, without local fields or spin–orbit coupling. The free electrons' damping isn't calculated, but taken as 0.1 eV. The transitions between bands are smeared by 0.1 eV, and their lifetimes, which would smooth peaks and dips, are left out.", "A reflectance is a flat surface's at normal incidence, and the colour is that of its mirror reflection in daylight. They and ε are means over polarisations. The film is free-standing and has that mean ε, and the sunlight is AM1.5G. The sphere is far smaller than the wavelength, and a value for a range is a mean over photon energy.", "The lowest plasmon is taken as the first energy at which ε₁ rises through zero with an ε₂ under 2, or under 5 if that zero is sharp. The strongest peak of energy loss can lie far higher. Over 8 eV ε₁ often grazes zero, so the plasmon can be many eV wide, and another zero could have counted. Its energy hasn't been tested against measurement."], "values": {"unscreened_plasma_energy_of_free_electrons_eV": 3.44, "least_unscreened_plasma_energy_over_polarisations_eV": 3.01, "polarisation_of_plasmon_and_onset": "along c", "lowest_plasmon_eV": 16.52, "interband_onset_eV": null, "reflectance_percent": {"450 nm": 55, "550 nm": 57, "633 nm": 56, "650 nm": 56}, "permittivity_at_633_nm": {"ε1": 6.2, "ε2": 28}, "interband_ε2": {"0.5 eV": 30, "0.75 eV": 28, "1 eV": 22, "1.25 eV": 31, "1.5 eV": 30, "2 eV": 28, "3 eV": 17, "5 eV": 8.3}, "colour_CIELAB": {"L*": 80, "a*": -1, "b*": 2, "C*": 2}, "sunlight_absorbed_by_an_opaque_piece_percent": 44, "daylight_through_a_10_nm_film_percent": 17, "width_of_hyperbolic_range_eV": 0.0, "absorption_of_a_small_sphere_in_water_um2_per_um3": {"400 to 700 nm": 12, "700 to 1350 nm": 3.9}, "mean_interband_ε2_from_800_to_2500_nm": 28}, "structure": {"cell": {"a": 7.592, "c": 3.884}, "sites": [["Sc", "2a", 0, 0, 0], ["Ir", "8i", 0.1642, 0.5727, 0], ["Ge", "4f", 0.2696, 0.2696, 0]], "relaxed_in": "r²SCAN", "starting_structure": "a guess, made by putting other elements into a known structure and scaling its cell"}, "ground_state": {"method": "r²SCAN", "program": "dft", "energy_above_hull_meV_per_atom": 148, "magnetic_order": "none"}, "notes_on_the_results": {"notes": ["The free electrons' plasma energy is 3.44 eV (3.0 across c and 4.2 along c). The plasmon is given for light polarised along c, where the crystal conducts best. That polarisation's ε₁ first rises through zero at 1.00 eV, but with an ε₂ of 23 that is too damped to count as a plasmon. The lowest zero that is sharp, or has little loss, is the plasmon at 16.52 eV.", "Up to 8 eV, the mean ε₂ of the transitions between bands has a local peak of 34 at 1.4 eV. For light polarised along c, the ε₂ of the transitions between bands is already over 1 at 0.3 eV, the lowest energy that is looked at, so no onset is given. A clear window, in which it stays under 1 just above the plasmon, is looked for only where the plasmon lies under 5 eV.", "The absorption of a small sphere of it in water has no strong, clear peak between 0.5 and 5 eV, but rises to 58 μm² per μm³ by 5 eV. The sphere's plasmon needs ε₁ near −3.5 and a small ε₂.", "From 4.80 eV to 5.95 eV, ε₁ is negative for one polarisation and positive for another, and that is the widest of several such stretches. But to count as hyperbolic it has to be larger in size than ε₂ in both, and no such range is 0.05 eV wide. Within that stretch it comes nearest at 5.12 eV, where ε is −1.5 + 7.9i across c and 1.3 + 7.2i along c."]}, "run_times": {"this_property": ["r²SCAN single point with independent-particle optics (14 atoms, 252 k-points, 63-point k-mesh for the optics, 228 bands, k·p interpolation between the k-points): 6.2 min on 4 vCPUs (Intel Xeon)."]}}